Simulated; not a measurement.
{"formula": "Ba2Ag2CuMgF14", "space_group": "P-1", "property": "relaxed structure and formation energy", "method": {"name": "r²SCAN+U (U = 3 eV on Cu)", "program": "dft", "known_error": "On oxides, oxysalts and halides of mono- and divalent Cu in our tests, each left out of the fit of its elements' energies, it missed measured formation enthalpies by 0.02 eV per atom on average. Its competing phases and elements may have used any of our builds. Put on one zero, their energies agreed within 0.13 meV per atom in nine of ten, but about one magnetic run in fifty ended in another state."}, "notes": ["DFT took every step of the relaxation. No distortion of lower symmetry was looked for, except any that an order of spins or orbitals brings, so the crystal may be unstable against one.", "The hull is built from a list of measured and predicted phases of these elements, in the same method. Most of those were relaxed by a learned potential and then loosely by DFT, which in a few left the potential's cell as it was.", "The energies of the metals with a U, and of O₂, F₂ and Cl₂, each have a shift that is fitted to measured formation enthalpies.", "A label such as Ag1 counts that element's sites, in the structure's order.", "Its gap is called direct or indirect in the zone of the magnetic cell, which is twice as large as the crystal's primitive cell and folds its bands.", "r²SCAN+U can choose the wrong magnetic order, or give one to a crystal that really has none.", "Where Cu is beyond divalent, the gap and the moments can be false: r²SCAN with a U gave both to LaCuO₃, whose films are paramagnetic metals (Wang et al., arXiv:2504.07369, 2025)."], "caution": "Some of these results are doubtful; see the notes after them.", "values": {"formation_energy_eV_per_atom": -2.595, "energy_above_hull_meV_per_atom": 53, "band_gap_eV": 1.16, "gap_is_direct": true, "least_direct_gap_eV": 1.16, "density_g_per_cm3": 5.13, "volume_Å3_per_atom": 13.66, "magnetic_order": "antiferromagnetic", "kind_of_order_is_decided_in_this_method": true, "net_moment_μB_per_formula_unit": 0.0, "dimensions_of_bonding": 3, "is_polar": false, "nearest_neighbours_Å": {"Cu–F": 1.91, "Mg–F": 2.02, "Ag–F": 2.06, "Ba–F": 2.66}, "neighbours": {"Ag1 and Ag2": "6 F at 2.06 to 2.10 Å [AgF₆ octahedron, angles 83 to 102°]", "Ba1 and Ba2": "10 F at 2.66 to 2.92 Å [2 more F at 3.39 to 3.49 Å]", "Cu1 and Cu2": "6 F (4 at 1.91 to 1.93 and 2 at 2.30 Å) [CuF₆ octahedron, uneven bonds, angles 84 to 96°]", "Mg": "8 F (6 at 2.02 to 2.15 and 2 at 2.77 to 2.83 Å)", "F1 and F4": "1 Cu at 1.91 Å, 1 Mg at 2.14 to 2.15 Å and 1 Ba at 2.68 Å", "F2, F8, F10 and F13": "1 Mg at 2.02 to 2.08 Å, 1 Ag at 2.07 to 2.10 Å and 1 Ba at 2.73 to 2.88 Å", "F3 and F11": "1 Ag at 2.08 Å, 1 Cu at 2.30 Å (Ag–F–Cu 115°) and 2 Ba at 2.78 to 2.84 Å", "F5 and F14": "1 Ag at 2.07 Å, 2 Ba at 2.66 to 2.80 Å and 1 Mg at 2.77 to 2.83 Å", "F6 and F12": "1 Ag at 2.06 Å and 2 Ba at 2.70 to 2.92 Å", "F7 and F9": "1 Cu at 1.92 to 1.93 Å, 1 Ag at 2.10 Å (Cu–F–Ag 124°) and 1 Ba at 2.80 to 2.81 Å"}, "shortest_distances_of_other_pairs_Å": {"Ag–Mg": 3.45, "Ag–Cu": 3.56, "Ag–Ba": 3.62, "Cu–Mg": 3.71, "Ba–Cu": 3.84}, "lowest_mixture_of_other_formulas": [{"formula": "Ba3Cu2F12", "space_group": "Pnnm", "share_of_atoms": 0.425, "formation_energy_eV_per_atom": -3.053, "structure_is_by_analogy": true}, {"formula": "BaAg2F8", "space_group": "I-4", "share_of_atoms": 0.275, "formation_energy_eV_per_atom": -2.08, "structure_is_by_analogy": true}, {"formula": "AgF2", "space_group": "Pbca", "share_of_atoms": 0.15, "formation_energy_eV_per_atom": -1.342, "structure_is_from": "the Materials Project"}, {"formula": "MgF2", "space_group": "P4_2/mnm", "share_of_atoms": 0.15, "formation_energy_eV_per_atom": -3.849, "structure_is_from": "the Materials Project"}], "energy_above_that_mixture_meV_per_atom": 53}, "structure": {"cell": {"a": 5.251, "b": 7.496, "c": 14.805, "alpha": 89.54, "beta": 89.91, "gamma": 69.6}, "sites": [["Ag", "2i", 0.3651, 0.2341, 0.127], ["Ag", "2i", 0.4002, 0.2334, 0.627], ["Ba", "2i", 0.2375, 0.3687, 0.3788], ["Ba", "2i", 0.3933, 0.3682, 0.879], ["Cu", "1a", 0, 0, 0], ["Cu", "1b", 0, 0, 0.5], ["Mg", "2i", 0.0491, 0.0016, 0.7502], ["F", "2i", 0.0465, 0.0811, 0.3806], ["F", "2i", 0.0681, 0.2217, 0.2195], ["F", "2i", 0.0647, 0.2743, 0.5441], ["F", "2i", 0.1268, 0.9173, 0.1194], ["F", "2i", 0.1234, 0.3471, 0.7291], ["F", "2i", 0.1459, 0.5089, 0.0885], ["F", "2i", 0.2292, 0.1517, 0.0061], ["F", "2i", 0.293, 0.7781, 0.2803], ["F", "2i", 0.3807, 0.8469, 0.494], ["F", "2i", 0.3548, 0.0257, 0.8331], ["F", "2i", 0.3389, 0.7255, 0.9559], ["F", "2i", 0.3447, 0.5091, 0.5896], ["F", "2i", 0.3801, 0.9728, 0.6668], ["F", "2i", 0.4766, 0.6485, 0.7713]], "relaxed_in": "r²SCAN+U (U = 3 eV on Cu)", "before_relaxation": {"source": "a calculated one from the Materials Project", "space_group": "P-1", "cell": {"a": 5.372, "b": 7.657, "c": 15.282, "alpha": 88.48, "beta": 89.62, "gamma": 69.54}, "sites": [["Ag", "2i", 0.3547, 0.2343, 0.1278], ["Ag", "2i", 0.4076, 0.2331, 0.6278], ["Ba", "2i", 0.2257, 0.3699, 0.3743], ["Ba", "2i", 0.4024, 0.3704, 0.8746], ["Cu", "1a", 0, 0, 0], ["Cu", "1b", 0, 0, 0.5], ["Mg", "2i", 0.0709, 0.0022, 0.7518], ["F", "2i", 0.0326, 0.0856, 0.3857], ["F", "2i", 0.0674, 0.2083, 0.223], ["F", "2i", 0.0796, 0.2833, 0.5412], ["F", "2i", 0.1166, 0.9161, 0.1136], ["F", "2i", 0.1229, 0.3419, 0.73], ["F", "2i", 0.1267, 0.5115, 0.0962], ["F", "2i", 0.2068, 0.1501, 0.0096], ["F", "2i", 0.2823, 0.7893, 0.2773], ["F", "2i", 0.3532, 0.8487, 0.4907], ["F", "2i", 0.3605, 0.0283, 0.8338], ["F", "2i", 0.365, 0.7163, 0.9592], ["F", "2i", 0.3661, 0.5107, 0.5971], ["F", "2i", 0.3785, 0.972, 0.6666], ["F", "2i", 0.4733, 0.6545, 0.7716]]}}, "notes_on_the_results": {"notes": ["The crystal's structure is within 0.1 Å of space group C2/c.", "Through its 6 F, each Ag shares a face with 1 Ba, edges with 2 Ba and 1 Mg, and corners with 2 Ba, 2 Cu and 1 Mg. Through its 10 F, each Ba shares a face with 1 Ag, edges with 2 Ag, 1 Ba, 1 Cu and 2 Mg, and corners with 2 Ag, 4 Ba, 2 Cu and 1 Mg. Through its 6 F, each Cu shares edges with 2 Ba, and corners with 4 Ag, 4 Ba and 2 Mg. Through its 8 F, Mg shares edges with 2 Ag and 4 Ba, and corners with 2 Ag, 2 Ba and 2 Cu.", "Started from a learned potential's guess instead, DFT ends with 30 of the 40 atoms over 0.15 Å from the places that are given, by up to 0.52 Å for Mg, in a cell that is strained by up to 9%, and with other spins. That is 829 meV higher for all 40 atoms together, or 21 meV per atom.", "The formation energy is relative to fcc Ag, bcc Ba, Cu's fitted energy, hcp Mg and F₂'s fitted energy.", "Another structure of this formula, one from the Materials Project in space group P-1, lies 21 meV per atom above the crystal.", "Occupations of the d shells' natural orbitals, out of 1 for each spin, with U = 3 eV on Cu: Cu1, majority 1.00 × 2, 0.99 × 2, 0.98 and minority 1.00 × 2, 0.99, 0.98, 0.22; Cu2, majority 1.00 × 2, 0.99 × 2, 0.98 and minority 1.00 × 2, 0.99, 0.98, 0.22.", "The electrons with a U may settle in several states, and this is the lowest that a search found in this cell.", "The crystal has moments on Ag, which has no U, and in our tests on such compounds the gap in r²SCAN+U was typically a third of HSE06's."]}, "run_times": {"relaxation_and_ground_state": ["The learned potential PET-MAD, first guess at the structure, which DFT may not use (40 atoms): 12 s on 4 vCPUs (AMD EPYC).", "r²SCAN+U single point, 8 runs (spin-polarised): from 41 s (80 atoms, 6 k-points, light settings) to 2.2 min (40 atoms, 24 k-points) on 4 vCPUs, summing to 12 min.", "r²SCAN+U single point, 48 runs: from 14 s (40 atoms, 24 k-points, light settings) to 5.8 min (40 atoms, 192 k-points, spin-polarised) on 16 vCPUs, summing to 63 min.", "r²SCAN+U search for the lowest filling of the orbitals, 4 runs (spin-polarised, light settings): from 99 s to 18 min (both of those: 40 atoms, 6 k-points) on 4 vCPUs, summing to 35 min.", "r²SCAN+U relaxation, 12 runs (spin-polarised): from 25 s (40 atoms, 18 k-points, 5 steps) to 5.3 min (40 atoms, 80 k-points, 10 steps) on 16 vCPUs, summing to 23 min.", "r²SCAN+U single point with band energies (80 atoms, 48 k-points, bands at 36 k-points, spin-polarised): 9 s on one H100 GPU.", "r²SCAN+U single point with band energies (80 atoms, 48 k-points, bands at 29 k-points, spin-polarised): 2.1 min on 16 vCPUs (AMD EPYC).", "Together these used 26 vCPU-hours and 9 s of an H100."]}}